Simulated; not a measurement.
{"formula": "Sc4MgZnGa2", "space_group": "R-3m", "property": "optical response and colour of a metal", "method": {"name": "r²SCAN", "program": "dft", "known_error": "In our tests on 21 metals, its reflectance near 633 nm missed the measured one by 4 percentage points in the median, but by 19 to 28 in copper, TiN and AuAl₂, and in an earlier test by 38 in VN."}, "notes": ["The spectrum is that of independent particles, without local fields or spin–orbit coupling. The free electrons' damping isn't calculated, but taken as 0.1 eV. The transitions between bands are smeared by 0.1 eV, and their lifetimes, which would smooth peaks and dips, are left out.", "A reflectance is a flat surface's at normal incidence, and the colour is that of its mirror reflection in daylight. They and ε are means over polarisations. The film is free-standing and has that mean ε, and the sunlight is AM1.5G. The sphere is far smaller than the wavelength, and a value for a range is a mean over photon energy.", "The lowest plasmon is taken as the first energy at which ε₁ rises through zero with an ε₂ under 2, or under 5 if that zero is sharp. The strongest peak of energy loss can lie far higher. Over 8 eV ε₁ often grazes zero, so the plasmon can be many eV wide, and another zero could have counted. Its energy hasn't been tested against measurement."], "structure": {"cell": {"a": 4.776, "c": 23.456}, "sites": [["Sc", "6c", 0, 0, 0.1303], ["Sc", "6c", 0, 0, 0.3812], ["Mg", "3a", 0, 0, 0], ["Zn", "3b", 0, 0, 0.5], ["Ga", "6c", 0, 0, 0.2564]], "relaxed_in": "r²SCAN", "starting_structure": "a calculated one from the Alexandria database"}, "values": {"unscreened_plasma_energy_of_free_electrons_eV": 2.7, "least_unscreened_plasma_energy_over_polarisations_eV": 2.59, "polarisation_of_plasmon_and_onset": "along c", "lowest_plasmon_eV": 13.73, "interband_onset_eV": null, "reflectance_percent": {"450 nm": 55, "550 nm": 54, "633 nm": 56, "650 nm": 56}, "permittivity_at_633_nm": {"ε1": 1.3, "ε2": 24}, "interband_ε2": {"0.5 eV": 13, "0.75 eV": 25, "1 eV": 16, "1.25 eV": 20, "1.5 eV": 32, "2 eV": 23, "3 eV": 12, "5 eV": 8.1}, "colour_CIELAB": {"L*": 79, "a*": 1, "b*": 0, "C*": 2}, "sunlight_absorbed_by_an_opaque_piece_percent": 46, "daylight_through_a_10_nm_film_percent": 22, "width_of_hyperbolic_range_eV": 0.0, "absorption_of_a_small_sphere_in_water_um2_per_um3": {"400 to 700 nm": 15, "700 to 1350 nm": 3.7}, "mean_interband_ε2_from_800_to_2500_nm": 21}, "ground_state": {"method": "r²SCAN", "program": "dft", "energy_above_hull_meV_per_atom": 27, "magnetic_order": "none"}, "notes_on_the_results": {"notes": ["The free electrons' plasma energy is 2.70 eV (2.6 across c and 2.9 along c). The plasmon is given for light polarised along c, where the crystal conducts best. That polarisation's ε₁ first rises through zero at 0.53 eV, but with an ε₂ of 14 that is too damped to count as a plasmon. The lowest zero that is sharp, or has little loss, is the plasmon at 13.73 eV.", "Up to 8 eV, the mean ε₂ of the transitions between bands has local peaks of 25 at 0.8 eV, 33 at 1.6 eV and 11 at 5.8 eV. For light polarised along c, the ε₂ of the transitions between bands is already over 1 at 0.3 eV, the lowest energy that is looked at, so no onset is given. A clear window, in which it stays under 1 just above the plasmon, is looked for only where the plasmon lies under 5 eV.", "The absorption of a small sphere of it in water has no strong, clear peak between 0.5 and 5 eV, but rises to 56 μm² per μm³ by 5 eV. The sphere's plasmon needs ε₁ near −3.5 and a small ε₂.", "From 4.19 eV to 5.15 eV, ε₁ is negative for one polarisation and positive for another, and that is the widest of several such stretches. But to count as hyperbolic it has to be larger in size than ε₂ in both, and no such range is 0.05 eV wide. Within that stretch it comes nearest at 4.36 eV, where ε is −1.3 + 8.0i across c and 1.1 + 6.8i along c."]}, "run_times": {"this_property": ["r²SCAN single point with independent-particle optics (8 atoms, 500 k-points, 114 bands, k·p interpolation between the k-points): 62 s on 4 vCPUs (AMD EPYC)."]}}